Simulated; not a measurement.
{"formula": "Y5Ru4Rh", "space_group": "P4/mmm", "property": "Mössbauer parameters", "of": {"nucleus": "99Ru"}, "method": {"name": "r²SCAN", "program": "dft", "known_error": "In our tests its isomer shifts missed 11 measured ones by 0.06 mm/s on average, of a range of 1.9."}, "notes": ["The parameters are for atoms at rest. Velocities are for the γ ray of 89.4 keV. The coupling is eQVzz, for the excited level's tabulated quadrupole moment Q of +231 mb (Stone, IAEA, INDC(NDS)-0833, 2021). A site's number counts its element's sites in the structure's order.", "The isomer shift is against Ru metal, from the density at the nucleus by a straight line that is fitted to the measured shifts of 11 sites. Four of those are complex ions, which we calculated in salts of our own choice. We haven't compared this nucleus's calculated couplings with measured ones."], "caution": "Some of these results are doubtful; see the notes after them.", "structure": {"cell": {"a": 3.398, "c": 16.959}, "sites": [["Y", "1a", 0, 0, 0], ["Y", "2g", 0, 0, 0.1993], ["Y", "2g", 0, 0, 0.398], ["Ru", "2h", 0.5, 0.5, 0.0998], ["Ru", "2h", 0.5, 0.5, 0.3008], ["Rh", "1d", 0.5, 0.5, 0.5]], "relaxed_in": "r²SCAN", "starting_structure": "a calculated one from the Alexandria database"}, "values": {"sites": {"Ru1": {"isomer_shift_mm_per_s": -0.2, "quadrupole_coupling_mm_per_s": -0.02}, "Ru2": {"isomer_shift_mm_per_s": -0.19, "quadrupole_coupling_mm_per_s": 0.09, "Vzz_1e21_V_per_m2": 1.18, "asymmetry": 0, "Vzz_axis": "along c"}}, "mean_isomer_shift_mm_per_s": -0.2}, "ground_state": {"method": "r²SCAN", "program": "dft", "energy_above_hull_meV_per_atom": 22, "magnetic_order": "none"}, "notes_on_the_results": {"notes": ["At Ru1, a coarser mesh of k-points changes the quadrupole coupling by 0.01 mm/s.", "So its gradient, in 10²¹ V/m², isn't given as a value: Vzz = −0.197 along c and η = 0.", "At Ru2, a coarser mesh of k-points changes the quadrupole coupling by 0.01 mm/s.", "By Löwdin's projections, Ru1's d orbitals hold 7.57 electrons, and dxy + dx²−y² − (dxz + dyz)/2 − dz² is +0.01, with z along the axis of Vzz; Ru2's d orbitals hold 7.57 electrons, and dxy + dx²−y² − (dxz + dyz)/2 − dz² is −0.01, with z along the axis of Vzz. These counts move charge from anions to cations, so they compare only between sites with like neighbours, and to about 0.03 electron. A positive imbalance makes Vzz more positive, but uneven p orbitals, which aren't counted, often outweigh it."]}, "run_times": {"this_property": ["r²SCAN single point with electric field gradients, 2 runs (10 atoms): 7 s (1,014 k-points) and 18 s (2,028 k-points) on 16 vCPUs (AMD EPYC).", "r²SCAN single point (10 atoms, 400 k-points): 44 s on 4 vCPUs (Intel Xeon).", "Together these used 9.6 vCPU-minutes."]}}